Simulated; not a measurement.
{"formula": "BaNbO3", "space_group": "Pm-3m", "property": "orbital make-up of the electronic states", "method": {"name": "r²SCAN, with Löwdin's projections of the states", "program": "our DFT code", "known_error": "In our tests on 61 crystals, our DFT code and VASP agreed within 0.05 eV on a centre and 1 point on a share nine times in ten, but another choice of orbitals often changes a share by 10 to 60% of itself, and typically moves a centre by 0.1 eV, or by 0.3 for an early metal's d and 0.7 for a metal's p."}, "notes": ["Our DFT code projects the states on free atoms' orbitals, made orthogonal by Löwdin's method, and our own script averages over energy, so counts and shares are approximate.", "A shell's centre is the mean energy of the middle 80% of its filled states, over all its element's atoms, and its marks are the means around their 10% and 90% points. Its count includes its share of the bonds, so a formally empty shell has one too.", "What a shell has below the lowest energy that is counted, as in the 2s bands of N, O and F, is left out, so its count can be short.", "Energies are from the Fermi level, and states are counted down to −12 eV, or −17 for Ba 5p. A shell may have gaps between its marks, so its centre is a mean and needn't be a level. Weight in a distant band can pull a mark far out, and the centre too.", "Densities of states are of both spins, and are converged to about 5%, except beside narrow peaks and in dips. Those at the Fermi level are averaged over about 0.1 eV, so beside a steep edge they take in its tail.", "The rest of the states lies in shells that aren't named, such as most elements' outer s, or in no orbital, as between the atoms. Most metals' empty p shells aren't projected on, so their neighbours' counts and shares take in part of that weight.", "The empty d shell of Ba is projected on for the shares, and not for the counts.", "The d shell of Ba is wide enough to take in part of the neighbours' states, so its weight at the Fermi level can be too high.", "These states are calculated without spin–orbit coupling, which would split Ba 5p."], "structure": {"cell": {"a": 4.1}, "sites": [["Ba", "1a", 0, 0, 0], ["Nb", "1b", 0.5, 0.5, 0.5], ["O", "3c", 0, 0.5, 0.5]], "relaxed_in": "r²SCAN", "starting_structure": "a calculated one from the Materials Project"}, "values": {"filled_shells": {"Ba 5p": {"electrons_per_atom": 5.9, "centre_eV": -14.02, "lower_mark_eV": -14.3, "upper_mark_eV": -12.5}, "Nb 4d": {"electrons_per_atom": 2.9, "centre_eV": -5.11, "lower_mark_eV": -7.9, "upper_mark_eV": -0.3}, "O 2p": {"electrons_per_atom": 5.0, "centre_eV": -5.72, "lower_mark_eV": -7.6, "upper_mark_eV": -4.4}}, "states_at_the_fermi_level_per_eV_per_atom": 0.25, "mean_states_per_eV_per_atom_in_ranges_from_the_fermi_level": {"−1.5 to 0 eV": 0.13, "−0.3 to 0 eV": 0.23, "0 to 0.3 eV": 0.28, "0 to 1.5 eV": 0.47}, "shares_at_the_fermi_level_percent": {"Nb 4d": 81, "O 2p": 13, "Ba 5d": 4, "the rest": 2}, "states_at_the_fermi_level_per_eV_per_atom_of_its_element": {"Ba 5d": 0.049, "Nb 4d": 1.01, "O 2p": 0.056}}, "ground_state": {"method": "r²SCAN", "program": "our DFT code", "energy_above_hull_meV_per_atom": 0, "magnetic_order": "none"}, "notes_on_the_results": {"notes": ["Within 1.5 eV of the Fermi level the density of states, per eV and atom and averaged over about 0.1 eV, is highest (0.90) at +1.30 eV. Unaveraged, it is under 0.002, as in a gap or a very light band, from about −3.87 to −1.17 eV."]}, "run_times": {"this_property": ["Our DFT code, r²SCAN single point with density of states, 2 runs (5 atoms, 9×9×9 k-mesh, 16×16×16 k-mesh for the density of states): 5 to 8 s each on 4 vCPUs (AMD EPYC).", "Of these, the runs added for the analysis of the shells used 20 vCPU-seconds.", "Of these, the runs added for the analysis of the Fermi level used 32 vCPU-seconds."]}}